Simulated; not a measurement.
{"formula": "CuPdOSe", "space_group": "P4/nmm", "property": "electric field gradients and quadrupole couplings", "method": {"name": "r²SCAN", "program": "dft", "known_error": "In our tests on 74 crystals, 83 quadrupole couplings of various elements lay typically 10% from the measured ones, and within 25% four times in five, though small ones can be far off."}, "notes": ["The gradients are for atoms at rest. Vzz is the tensor's principal value of largest size. A coupling is the size of eQVzz/h, for the isotope's tabulated quadrupole moment Q (Stone, IAEA, INDC(NDS)-0833, 2021)."], "caution": "Some of these results are doubtful; see the notes after them.", "values": {"sites": {"Cu": {"Vzz_1e21_V_per_m2": -5.05, "asymmetry": 0.0, "Vzz_axis": "along c (towards a neighbouring O)", "isotope": "63Cu", "quadrupole_coupling_size_MHz": 26.9, "highest_NQR_line_MHz": 13.4}, "Pd": {"Vzz_1e21_V_per_m2": null}, "O": {"Vzz_1e21_V_per_m2": 16.8, "asymmetry": 0.0, "isotope": "17O", "quadrupole_coupling_size_MHz": 10.4, "highest_NQR_line_MHz": 3.11}, "Se": {"Vzz_1e21_V_per_m2": 27.2, "asymmetry": 0.0}}}, "structure": {"origin_choice": 2, "cell": {"a": 4.325, "c": 6.58}, "sites": [["Cu", "2c", 0.25, 0.25, 0.2305], ["Pd", "2a", 0.75, 0.25, 0], ["O", "2c", 0.25, 0.25, 0.5105], ["Se", "2c", 0.25, 0.25, 0.7688]], "relaxed_in": "r²SCAN", "starting_structure": "a calculated one from the Open Quantum Materials Database"}, "ground_state": {"method": "r²SCAN", "program": "dft", "energy_above_hull_meV_per_atom": 476, "magnetic_order": "none"}, "notes_on_the_results": {"notes": ["In 10²¹ V/m², Vzz comes out as +1.86 (asymmetry 0.00) at Pd. That isn't given as a value, since it's what is left of large parts that cancel, on which our codes have disagreed.", "By Löwdin's projections, Cu's d orbitals hold 9.72 electrons, and dxy + dx²−y² − (dxz + dyz)/2 − dz² is +0.09, with z along the axis of Vzz. These counts move charge from anions to cations, so they compare only between sites with like neighbours, and to about 0.03 electron. A positive imbalance makes Vzz more positive, but uneven p orbitals, which aren't counted, often outweigh it.", "At O and Se, a coarser mesh of k-points may change the gradient by up to a quarter, or by 0.04 × 10²¹ V/m² where it is small."]}, "run_times": {"this_property": ["r²SCAN single point with electric field gradients (8 atoms, 3,136 k-points): 12 s on 16 vCPUs (AMD EPYC).", "r²SCAN single point with electric field gradients (8 atoms, 1,536 k-points): 20 s on 4 vCPUs (AMD EPYC).", "r²SCAN single point (8 atoms, 720 k-points): 16 s on 4 vCPUs (AMD EPYC).", "Together these used 5.6 vCPU-minutes."]}}